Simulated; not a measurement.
{"formula": "C12H10MnN4O10", "space_group": "C2/c", "property": "lattice thermal conductivity", "of": {"temperature_K": 600}, "method": {"name": "the phonons' Boltzmann equation with three-phonon, four-phonon and isotope scattering but none by spins, and wave-like tunnelling between branches, on forces from r²SCAN+rVV10", "program": "The DFT code, phono3py 4.13 and FourPhonon 1.3, with our own scripts for the force constants", "known_error": "In our tests near 300 K, some in PBEsol, crystals that were too anharmonic for this method or had imaginary modes came out at 0.3 to 4 times the measured value."}, "notes": ["The forces are those of the antiferromagnetic state that was calculated, at 0 K. Heat that the spins carry is left out, and so is their scattering of phonons. That scattering would lower the lattice's part, above all where the spins are disordered. In our test at 300 K, MnF₂, MnO and MnTe, and NiO and Fe₂O₃ with a U, came out at 0.7 to 1.4 times their measured conductivities, but Cr₂O₃ at 3.4 times.", "An element's sites are numbered in the order in which the structure lists them.", "Wavevectors q are in the reciprocal axes of the conventional cell.", "The remaining notes are on the crystal's structure and ground state.", "Without a U, the gap in r²SCAN+rVV10 of a compound with moments on an open d shell can be several times too narrow.", "r²SCAN+rVV10 can choose the wrong magnetic order, or give one to a crystal that really has none."], "caution": "Some of these results are doubtful; see the notes after them.", "values": {"conductivity_W_per_m_K": null}, "structure": {"cell": {"a": 14.279, "b": 8.247, "c": 12.837, "beta": 114.11}, "sites": [["Mn", "4e", 0, 0.0112, 0.25], ["C", "8f", 0.0085, 0.1873, 0.9542], ["C", "8f", 0.0174, 0.2754, 0.4687], ["C", "8f", 0.0568, 0.3183, 0.1514], ["C", "8f", 0.1161, 0.1336, 0.9784], ["C", "8f", 0.1599, 0.1885, 0.6743], ["C", "8f", 0.185, 0.2819, 0.5989], ["O", "8f", 0.0851, 0.2071, 0.2245], ["O", "8f", 0.0789, 0.4654, 0.1697], ["O", "8f", 0.1278, 0.0401, 0.9071], ["O", "8f", 0.1427, 0.4405, 0.872], ["O", "8f", 0.186, 0.1846, 0.0687], ["N", "8f", 0.0631, 0.1453, 0.6478], ["N", "8f", 0.1139, 0.3253, 0.4977], ["H", "8f", 0.1196, 0.516, 0.289], ["H", "8f", 0.1365, 0.4676, 0.4222], ["H", "8f", 0.2174, 0.1519, 0.7568], ["H", "8f", 0.2174, 0.3905, 0.9029], ["H", "8f", 0.2628, 0.3237, 0.6215]], "relaxed_in": "r²SCAN+rVV10", "starting_structure": "a measured one from the Crystallography Open Database"}, "ground_state": {"method": "r²SCAN+rVV10", "program": "dft", "energy_above_hull_meV_per_atom": 192, "magnetic_order": "antiferromagnetic", "kind_of_order_is_decided_in_this_method": false}, "notes_on_the_results": {"notes": ["The conductivity isn't settled, since the calculation gives its phonons a mean width of 23.3% of their frequencies, counting none as over 100%, which is too wide for the method, whose limit is 8%. That width may be the method's error, since the crystal has stiff bonds, with phonons up to 3195 cm⁻¹, and where such bonds swing, as in a molecular ion, this method can overstate four-phonon scattering. Without four-phonon scattering, whose calculated rates are unsure once they are so high, the mean width would be 4.9%. The fitted force constants give no imaginary phonon.", "Much of the heat would pass by tunnelling between modes, which this method overestimates in a crystal of weakly bound layers, chains or molecules. The solution itself came to 1.45 W/(m K), as a mean over directions. That and the figures below may be far off, and count as no values. In our tests, crystals that were too anharmonic mostly came out at 0.4 to 0.9 times their measured conductivities, but CuI at 4 times. The force constants were fitted to the forces in 70 randomly displaced supercells, with Born charges found by perturbation theory with PBEsol+U, on the crystal as relaxed in that, with a U of 3.9 eV on Mn.", "By direction, the solution came to 1.43 W/(m K) along a, 1.03 along b and 1.63 along c, and its principal values are 1.03, 1.32 and 2.01. The lowest lies along b. The lowest isn't settled, since much of it is tunnelling between modes, which this method overestimates across weakly bound layers or chains. The middle principal value, 1.32, may be too high, since 89% of it is tunnelling between modes, which this method overestimates across weakly bound chains or molecules.", "The heat capacity is 2.98 MJ/(m³ K). In displacements as large as classical thermal motion's, the cubic forces are 18% of the harmonic ones. The strongest bonds set that figure, which says little of a loosely held atom. Over all the modes, most of which carry little heat, the phonons' widths are on average 23.3% of their frequencies, and would be 4.9% without four-phonon scattering. Four-phonon collisions make 55% of the scattering of those that carry the heat.", "Half of the heat is carried by phonons below 39 cm⁻¹, and nine tenths below 236, in a spectrum that reaches 3195 and whose widest gap runs from 2775 to 3178. Half is carried by free paths of over 2.3 nm, in modes that hold 0.19% of the heat capacity. Half is carried by phonons that are faster than 2.4 km/s, and half by those that live longer than 0.98 ps. These medians follow whichever modes still carry the heat, so more scattering can raise them.", "By frequency, in steps of 50 cm⁻¹ from zero, the shares of the heat are 69, 10, 5, 4, 2, 3, 1, 0 and 1%, with 4% above 450. By branch, counted from the lowest at each wavevector, the first 6 carry 23, 34, 14, 1, 1 and 1%, and the other 216 together 25%.", "These are the 8 modes with the largest shares of the heat on this mesh of 90 wavevectors, each with its number of equivalent wavevectors, its frequency, speed and lifetime, and their joint share: branch 2 at q = (1/3, 0, 0), ×2, 25 cm⁻¹, 2.8 km/s, 5.6 ps, 9.7%; branch 2 at q = (0, 1/5, 0), ×2, 25 cm⁻¹, 2.9 km/s, 4.4 ps, 8.1%; branch 1 at q = (1/3, 1/5, −1/3), ×4, 25 cm⁻¹, 2.4 km/s, 3.1 ps, 7.2%; branch 3 at q = (1/3, 0, −1/3), ×2, 42 cm⁻¹, 3.7 km/s, 2.0 ps, 7.1%; branch 2 at q = (1/3, 1/5, 0), ×4, 37 cm⁻¹, 3.0 km/s, 1.8 ps, 6.3%; branch 1 at q = (1/3, 0, 0), ×2, 21 cm⁻¹, 2.1 km/s, 3.6 ps, 3.5%; branch 1 at q = (1/3, 0, −1/3), ×2, 24 cm⁻¹, 2.2 km/s, 2.2 ps, 2.6%; branch 3 at q = (0, 0, 1/3), ×2, 46 cm⁻¹, 3.5 km/s, 0.72 ps, 2.3%. The modes nearest Γ also stand for the longer waves that the mesh misses, so their shares, and those of the lowest frequencies, depend on the mesh. The four-phonon rates are sampled at random, so the lifetime and share of a mode that is scattered mostly that way can be far off.", "It would be 21% higher without four-phonon scattering, the same with one isotope of each element, and the same by relaxation times. Tunnelling between modes gives 93% of it, or 1.4 W/(m K), which is left out of the shares of the heat above. In grains of 100 nm, whose walls scatter every phonon, it is 1.45 W/(m K), or 100% as much. That includes 1.4 W/(m K) of tunnelling, which was calculated again with the walls' scattering added to the modes' widths. Of the heat in those grains, tunnelling aside, half is carried below 41 cm⁻¹ and nine tenths below 252, and the lowest three branches carry 70%. Tunnelling isn't calculated again for the mean values without four-phonon scattering and with one isotope of each element, but is held at 1.4 W/(m K).", "By the fitted force constants, the lowest optical mode at Γ is 41 cm⁻¹, with 50% of its kinetic energy on O (21% on O2), 23% on C, 13% on Mn and 11% on N; and the lowest mode of the waves that double the cell, at the zone-boundary point q = (1, 0, 0), is 34 cm⁻¹, with 49% of its kinetic energy on O (18% on O1 and 10% on O5), 21% on C, 15% on Mn and 12% on N. Under 40 cm⁻¹ the fit can be off by tens of cm⁻¹, and can hide a weak instability. A mode can be low because its atoms are heavy, so these shares needn't show which atom is held most loosely.", "At 600 K its phonons are strongly damped. Heat then also shifts their frequencies, which is left out, and can change the value by a third or more. The widths and the four-phonon share may be too high, and the conductivity too low, since the crystal has stiff bonds, with phonons up to 3195 cm⁻¹, and where such bonds swing, as in a molecular ion, this method can overstate four-phonon scattering. Hydrogen's zero-point motion is large, and its effect on the force constants is left out. In our test, r²SCAN gave LiH 1.5 times its measured conductivity, and NaH 3 times a pressed pellet's.", "In its harmonic spectrum, by frozen waves, a mode at Γ or on the zone's boundary is too soft, beside the calculation's noise, to be sure of its frequency or that it's real.", "The remaining notes are on the crystal's structure and ground state.", "Its volume ends 5% smaller than in the measured structure from which it began. The calculation leaves out thermal and zero-point expansion.", "The magnetic order is undecided, since the lowest states are too close to rank with confidence.", "The gap depends on the order: in r²SCAN+rVV10 and on the same k-points, another state, with a net moment of 5.0 μB per formula unit, has a gap that is 0.09 eV narrower."]}, "run_times": {"this_property": ["Drawing of randomly displaced supercells: 18 s on 4 vCPUs (AMD EPYC).", "r²SCAN+rVV10 single point, 74 runs (spin-polarised): from 23 s (222 atoms, 4 k-points) to 6.5 min (370 atoms, 2×2×2 k-mesh) on 16 vCPUs, summing to 2.3 h.", "PBEsol+U single point (74 atoms, 15 k-points, spin-polarised): 21 s on 16 vCPUs (Intel Xeon).", "PBEsol+U relaxation, 3 runs (74 atoms, spin-polarised): from 25 s (15 k-points, 2 steps) to 92 s (15 k-points, 13 steps) on 16 vCPUs (Intel Xeon), summing to 3.1 min.", "PBEsol+U single point with band energies, 2 runs (74 atoms, 63 k-points, spin-polarised): 1.9 min (bands at 35 k-points) and 3.2 min (bands at 59 k-points) on 16 vCPUs (Intel Xeon).", "PBEsol+U DFPT permittivity and Born charges with their ground state (74 atoms, 24 k-points, further k-points of its own for the field's response, spin-polarised): 2.6 min on 16 vCPUs (Intel Xeon).", "phono3py and FourPhonon, phonon Boltzmann transport with three-phonon scattering and randomly sampled four-phonon processes, after a fit of force constants to given forces (74 atoms, 90 three-phonon q-points): 39 min on 32 vCPUs (AMD EPYC).", "Together these used 61 vCPU-hours."]}}